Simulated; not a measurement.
{"formula": "CsAu", "space_group": "Pm-3m", "property": "relaxed structure and ground state", "method": {"name": "r²SCAN", "program": "dft", "spin_orbit_shift_from": {"band gap": "r²SCAN+SOC", "formation energy": "r²SCAN+SOC"}, "in_general": "The crystal is relaxed with density functional theory in a plane-wave PAW code, using r²SCAN, a meta-GGA functional, with spin. DFT starts from a learned potential's guess (PET-MAD or PET-OMat) where that lies near the starting structure, and from the starting structure too where the guess goes far. A few collinear magnetic orders are tried wherever a moment survives, and the relaxation keeps the starting symmetry unless such an order lowers it. All this is at 0 K, for perfectly ordered crystals, without zero-point energy, spin–orbit coupling, a Hubbard U or long-range dispersion forces."}, "structure": {"cell": {"a": 4.274}, "sites": [["Cs", "1a", 0, 0, 0], ["Au", "1b", 0.5, 0.5, 0.5]], "relaxed_in": "r²SCAN", "starting_structure": "a measured one from the Crystallography Open Database", "before_relaxation": {"space_group": "Pm-3m", "cell": {"a": 4.258}, "sites": [["Cs", "1a", 0, 0, 0], ["Au", "1b", 0.5, 0.5, 0.5]]}}, "values": {"volume_Å3_per_atom": 39.05, "density_g_per_cm3": 7.01, "formation_energy_eV_per_atom": -0.36, "cohesive_energy_eV_per_atom": 2.41, "band_gap_eV": 1.32, "least_direct_gap_eV": 1.88, "formation_energy_with_spin_orbit_eV_per_atom": -0.299, "band_gap_with_spin_orbit_eV": 1.28, "magnetic_order": "none"}, "measured": ["Measured at 293 K: a = 4.258 Å (Zachwieja, Zeitschrift für anorganische und allgemeine Chemie 619, 1095, 1993; COD 1517937). The relaxed volume is 1.1% larger."], "notes_on_the_results": {"notes": ["Relaxed CsAu: space group Pm-3m, 2 atoms in the primitive cell, 39.05 Å³ per atom, 7.01 g/cm³", "Neighbours: Cs has 8 Au at 3.70 Å and 6 Cs at 4.27 Å. Au has 8 Cs at 3.70 Å [cube].", "Formation energy: −0.360 eV per atom, from bcc Cs (space group Im-3m) and fcc Au (space group Fm-3m).", "Magnetism: no moments survive from a start with parallel spins.", "Band gap (r²SCAN): 1.32 eV, indirect, from R to X. The least direct gap is 1.88 eV, at R.", "Band gap in r²SCAN, with spin–orbit coupling: 1.28 eV, against 1.32 eV without it. With it the least direct gap is 1.48 eV.", "In r²SCAN the coupling raises the formation energy by 0.061 eV per atom, to −0.299."]}, "run_times": {"this_calculation": ["r²SCAN single point, 2 runs (2 atoms): 1 s (5×5×5 k-mesh) and 2 s (108 k-points, spin-polarised) on 4 vCPUs (AMD EPYC).", "r²SCAN relaxation, 2 runs (2 atoms, 4 steps): 8 s (108 k-points) and 9 s (500 k-points) on 4 vCPUs (Intel Xeon).", "r²SCAN single point with band energies, 2 runs (2 atoms, 108 k-points): 1 s (bands at 5 k-points) and 2 s (bands at 50 k-points) on 4 vCPUs (AMD EPYC).", "r²SCAN+SOC single point with band energies (2 atoms, 5×5×5 k-mesh, bands at 9 k-points): 3 s on 4 vCPUs (AMD EPYC).", "Together these used 1.7 vCPU-minutes."]}}